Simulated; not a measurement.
{"formula": "Mg3TeO6", "space_group": "R-3", "property": "effective masses", "method": {"name": "r²SCAN without spin–orbit coupling or phonons, as the bare bands' conductivity masses, averaged over each edge's carriers at 300 K", "program": "The DFT code and BoltzTraP2 26.3.1"}, "notes": ["A carrier's mass is the harmonic mean over directions.", "The distance to the next band is the least at one k-point, among the states within 0.1 eV of the edge.", "Coordinates of k are in the reciprocal axes of the conventional cell.", "The remaining notes are on the crystal's structure and ground state.", "The gap in r²SCAN is typically 20 to 30% too narrow, by our tests."], "caution": "Some of these results are doubtful; see the notes after them.", "values": {"electron_mass_mₑ": 0.46, "electron_masses_by_direction_mₑ": {"in the ab plane": 0.44, "along c": 0.49}, "electron_density_of_states_mass_mₑ": 0.45, "effective_density_of_conduction_states_at_300_K_per_cm3": 7.5e+18, "conduction_bottom_at": "Γ", "distance_to_the_next_conduction_band_eV": 1.52, "hole_mass_mₑ": 6.5, "hole_masses_by_direction_mₑ": {"in the ab plane": 6.4, "along c": 6.7}, "hole_density_of_states_mass_mₑ": 13, "effective_density_of_valence_states_at_300_K_per_cm3": 1.1e+21, "valence_top_at": "zone-boundary point k = (0.5, 0.5, 0)", "distance_to_the_next_valence_band_eV": 0.12}, "structure": {"cell": {"a": 8.6, "c": 10.322}, "sites": [["Mg", "18f", 0.0404, 0.2653, 0.2111], ["Te", "3a", 0, 0, 0], ["Te", "3b", 0, 0, 0.5], ["O", "18f", 0.025, 0.1857, 0.8844], ["O", "18f", 0.0291, 0.2017, 0.4006]], "relaxed_in": "r²SCAN", "starting_structure": "a calculated one from the Materials Project"}, "ground_state": {"method": "r²SCAN", "program": "dft", "energy_above_hull_meV_per_atom": 0, "magnetic_order": "none"}, "notes_on_the_results": {"notes": ["The remaining notes are on the crystal's structure and ground state.", "Learned potentials relaxed some other structures of this formula and put them higher, and DFT didn't calculate them, so one may still be lower."], "on_the_method": {"known_error": "We have no test on bands as narrow as its holes', whose masses depend strongly on the functional, and whose real carriers often hop as small polarons, while in our tests the electrons' masses of 12 semiconductors were 8% off HSE06's."}}, "run_times": {"this_property": ["r²SCAN single point with band energies, 5 runs (20 atoms, 54 k-points): from 4 s (bands at 46 k-points) to 20 s (bands at 298 k-points) on 16 vCPUs (AMD EPYC), summing to 70 s.", "r²SCAN single point with band energies (20 atoms, 54 k-points, bands at 19 k-points): 9 s on 4 vCPUs (AMD EPYC).", "BoltzTraP2, band interpolation and Boltzmann transport (20 atoms, 7 bands, 587 irreducible k-points): 23 s on 4 vCPUs (AMD EPYC).", "Together these used 21 vCPU-minutes."]}}